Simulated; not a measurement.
{"formula": "LaCu2", "space_group": "P6/mmm", "property": "relaxed structure and ground state", "method": {"name": "r²SCAN", "program": "VASP 6.6.1", "in_general": "The crystal is relaxed with density functional theory in VASP, a plane-wave PAW code, using r²SCAN, a meta-GGA functional, with spin. DFT starts from a learned potential's guess (PET-MAD or PET-OMat) where that lies near the starting structure, and from the starting structure too where the guess goes far. A few collinear magnetic orders are tried wherever a moment survives, and the relaxation keeps the starting symmetry unless such an order lowers it. All this is at 0 K, for perfectly ordered crystals, without zero-point energy, spin–orbit coupling, a Hubbard U or long-range dispersion forces. VASP gives the energies, forces and stresses, and our own optimiser moves the atoms and the cell, with the stress corrected for the finite cutoff."}, "structure": {"cell": {"a": 4.298, "c": 3.868}, "sites": [["La", "1a", 0, 0, 0], ["Cu", "2d", "1/3", "2/3", 0.5]], "relaxed_in": "r²SCAN", "starting_structure": "a measured one from the Crystallography Open Database", "before_relaxation": {"space_group": "P6/mmm", "cell": {"a": 4.345, "c": 3.819}, "sites": [["La", "1a", 0, 0, 0], ["Cu", "2d", "1/3", "2/3", 0.5]]}}, "values": {"volume_Å3_per_atom": 20.62, "density_g_per_cm3": 7.14, "formation_energy_eV_per_atom": -0.197, "cohesive_energy_eV_per_atom": 4.1, "band_gap_eV": 0.0, "magnetic_order": "none"}, "measured": ["Measured at an unlisted temperature: a = 4.345 Å and c = 3.819 Å (Cirafici and Palenzona, Journal of the Less-Common Metals 53, 199, 1977; COD 1524225). The relaxed volume is 0.9% smaller."], "notes_on_the_results": {"notes": ["Relaxed LaCu₂: space group P6/mmm, 3 atoms in the primitive cell, 20.62 Å³ per atom, 7.14 g/cm³", "Neighbours: La has 12 Cu at 3.15 Å and 2 La at 3.87 Å. Cu has 3 Cu at 2.48 Å and 6 La at 3.15 Å.", "Formation energy: −0.197 eV per atom, from double hcp La (space group P6_3/mmc) and fcc Cu (space group Fm-3m).", "Cohesive energy: 4.10 eV per atom, from free atoms. The elements' own are La 3.93, Cu 3.89. These all leave out spin–orbit coupling, which usually lowers a free atom's energy more than a bound one's, and so would probably lower the crystal's cohesive energy by up to about 0.03 eV per atom.", "Magnetism: no moments. No lower state came from starting with parallel spins.", "Band gap (r²SCAN): none, so it is a metal. The density of states at the Fermi level, averaged over about 0.1 eV, is 0.60 per eV per atom."]}, "run_times": {"this_calculation": ["VASP, r²SCAN single point, 3 runs (3 atoms, light settings): from 36 s (5×5×5 k-mesh, spin-polarised) to 67 s (8×8×8 k-mesh, spin-polarised) on 4 vCPUs, summing to 2.5 min.", "The learned potential PET-OMat, finite-difference Hessian to precondition DFT's relaxation, 2 runs (3 atoms): 11 to 13 s each on 4 vCPUs (AMD EPYC).", "VASP, r²SCAN relaxation (3 atoms, 392 k-points, 3 steps): 1.7 min on 4 vCPUs (Intel Xeon).", "VASP, r²SCAN relaxation (3 atoms, 2,058 k-points, 3 steps): 3.9 min on 16 vCPUs (Intel Xeon).", "VASP, r²SCAN single point with band energies (3 atoms, 810 k-points, bands at 152 k-points): 1.7 min on 4 vCPUs (Intel Xeon).", "Together these used 87 vCPU-minutes."]}}